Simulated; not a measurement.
{"property": "core-level binding energies and their shifts (XPS)", "surface": "β-Si₃N₄(0001) with 6.0 OH and 6.0 NH per nm²", "species": "Ta(NtBu)(NEt2)3 ((tert-butylimido)tris(diethylamido)tantalum), after a reaction on the surface. It has become C16H40N4Ta (with H from the slab, with no bond to the surface). Within the slab 1 O–H bond opened.", "structure_from": "r²SCAN+rVV10 in our DFT code relaxed it, after a search with a learned potential. That search was for the whole adsorbate and met this product on the way, so other products may lie lower, and the barrier to it wasn't calculated. In that functional it lies at -1.42 eV from the clean slab and the free adsorbate.", "series": ["Core levels of the products of the adsorption of compounds of Ta on β-Si₃N₄(0001) with 6.0 OH and 6.0 NH per nm², changing the ligands", "Core levels of the products of the adsorption of Ta(NtBu)(NEt2)3 on β-Si₃N₄(0001), changing how the surface is ended"], "slab": "The slab was cut from the bulk crystal, with five atomic planes. Its lowest layers are held at the bulk's places, and their cut bonds are capped with H. Its top was annealed with the learned potential PET-MAD-S 1.6, and r²SCAN+rVV10 then chose among several forms. Here its cell has 45 Si, 64 N, 75 H, 9 O, Ta and 16 C in all, on 1.50 nm², which makes 0.67 of the added species per nm². The crystal's own narrow channels run straight through the slab, to its held back. Its lowest empty level lies at its back. The clean face is metastable, as a rearranged form of a slab of 150 atoms lies about 5.2 eV lower in r²SCAN+rVV10.", "definition": "A binding energy is the energy that takes one electron out of that atom's core shell, with the other electrons relaxed and the nuclei held, as in the main line of an X-ray photoelectron spectrum (XPS). It counts from the clean face's vacuum level, with the substrate's own lines held where they are on the clean face, as spectra are aligned in practice. A measured spectrum counts from the sample's Fermi level, and so lies several eV lower, so it's the distances between the lines here, the substrate's included, that compare with one. A shift is this line less the other, so that a positive one is a higher binding energy. Its initial-state part is the change in the depth of the shell's Kohn–Sham level without a hole, and its final-state part is the rest, which is negative where the hole is better screened. Satellites, multiplets and vibrations are left out.", "method": "Plane-wave PAW DFT in VASP 6.6.1, in r²SCAN, HSE06 and PBEsol, all on that one structure, with a cutoff of 450 eV, real-space projectors, Gaussian smearing of 0.05 eV, the Γ point, and the Coulomb kernel cut off across the vacuum. The PAW files are Si_GW, N_GW, H, O, Ta_pv and C. Each energy is the difference of two self-consistent total energies, with and without the hole (ΔSCF). The hole is spherical and has no spin, and the rest of the core is frozen. The runs have no spin. The electron leaves the slab. Our own classical correction turns the thin slab, with a hole in every cell, into a thick solid with one hole. It treats the hole as a charge in a layered dielectric (after Komsa and Pasquarello, Phys. Rev. Lett. 110, 095505, 2013), whose permittivity is the slab's own answer to a field in r²SCAN. With a hole the bands' fillings are held, with few or no empty bands, so VASP's warnings of too few bands and of their order are expected. The energy is minimised until a step gains under 3 meV, or for at most 16 steps (twice, if those still gain over 30), in PBEsol from the ground state's orbitals, and then in each other functional from the last one's. That aims at the state which grows out of the ground state, though where the hole pulls an empty level down, electrons can drift into it. Charges are Bader's, from critic2, and count the hole's own. They're only a rough guide to a shift, since a hole makes its atom's basin swell, and the border between two atoms of one element moves easily. So a species' gain of Bader electrons overstates what the hole draws from the slab, most of all where its atom is bonded to the surface. A bond here is a distance within about 0.4 Å of the sum of two covalent radii.", "scale": "The calculation gives only differences, so each functional is made to match one measured line of each element, which no shift depends on: Ta 4f7/2 at 21.6 eV from the Fermi level in tantalum (as given by the X-Ray Data Booklet), with HSE06 made to match r²SCAN on TaCl5 gas instead; N 1s at 405.52 eV in NH3 gas (as given by Jana and Herbert, 2023); C 1s at 290.84 eV in CH4 gas (as given by Wang and Chong, 2025); O 1s at 539.9 eV in H2O gas (as given by Ozaki et al., 2016); Si 2p3/2 at 107.1 eV in SiH4 gas (our estimate from the 107.3 eV that Ozaki et al., 2016 give for Si 2p, which we take for the doublet's centre). ", "known_errors": "Our lab check was on OH, water and small molecules on oxides, half of them on TiO₂. r²SCAN missed 14 measured shifts between two lines of one element in one sample by 0.30 eV on average, or 11% of their mean size (HSE06 by 0.31 eV and PBEsol by 0.29 eV), and by 1.1 at most, and had the right sign in 14 of the 14 of 0.2 eV or more. It missed 4 distances between lines of unlike elements by 0.34 eV on average, or 0.16% (HSE06 by 0.26 eV and PBEsol by 0.53 eV), and by 0.5 at most. That met our own marks. It had no case like this one, with such a species on this sort of substrate, so these values' errors may be larger. A transition metal's own line in a compound is less sure: r²SCAN missed 6 measured shifts of Ti, Cr, Fe and Co between gases by 0.45 eV on average, or 18% (HSE06 by 0.30 eV). The scale of Ta is set in a metallic crystal, and carries over to other materials less well. On such scales r²SCAN's binding energies of gases were off from measurements by -0.1 to +0.1 eV for Sn, -1.2 to -0.3 eV for Ti, -1.1 to -0.3 eV for Cr, +0.3 to +0.4 eV for Fe and +0.2 to +0.9 eV for Co (at most 0.3%), and no other element was tested. A distance between such a line and another element's has that error too, and shifts between like compounds should be surer. On the molecules by which we chose the PAW files, r²SCAN's shifts differed on average from those of all-electron PySCF, whose whole core relaxes, by 0.19 eV for Ta (6%; 3 molecules; 0.07 eV in the final-state part alone), 0.04 eV for N (1%; 8 molecules; 0.02 eV in the final-state part alone), 0.05 eV for C (1%; 10 molecules; 0.03 eV in the final-state part alone), 0.03 eV for O (2%; 8 molecules; 0.05 eV in the final-state part alone) and 0.18 eV for Si (7%; 6 molecules; 0.11 eV in the final-state part alone). In tests on a few insulators and semiconductors, a line moved by 0.03 eV on average and 0.16 at most with the holes twice as far apart, at the same coverage (21 holes, in PBEsol); by 0.03 eV on average and 0.10 at most with a thicker slab (9 holes, in PBEsol); by 0.01 eV on average and 0.08 at most with a finer k-mesh (15 holes, in PBEsol); by 0.03 eV on average and 0.13 at most with a cutoff of 600 eV and exact projectors (9 holes, in r²SCAN). Between our thin slabs of one compound, the distance of the substrate's own lines from each other varies by up to about 0.4 eV (0.7 in SrTiO₃). No shift of a surface species from a free molecule was checked against measurements, and such a one also has the error of the face's vacuum level. The lines are for this coverage, and include the field of the species in the other cells. In three PBEsol tests outside metals, a quarter of the coverage moved a line by 0.14 to 0.37 eV, or 14 to 27% of the species' change to the vacuum level. A line also depends on its structure: bonds 0.02 Å shorter moved one molecule's Hf 4f by 0.22 eV.", "substrate": {"about": "Its own lines are of a hole on one atom near the clean slab's middle, which is only 4 Å under its outermost atoms, moved by their initial-state shifts to the mean of that element's atoms there.", "binding_energy_eV": {"Si 2p3/2": {"r²SCAN": 107.09, "HSE06": 107.14, "PBEsol": 106.93}, "N 1s": {"r²SCAN": 402.82, "HSE06": 402.9, "PBEsol": 402.92}}, "standard_deviation_of_those_atoms'_levels_in_r²SCAN_eV": {"Si": 0.03, "N": 0.1}, "electronic_permittivity_in_the_slab's_middle_in_r²SCAN": 4.1, "change_of_the_vacuum_level_from_the_clean_face's_in_r²SCAN_eV": -1.41}, "lines": [{"line": "Ta 4f7/2", "atom": "Ta1", "which_is": "Ta in C16H40N4Ta (which has no bond to the surface), bonded to 4 N", "atoms_like_it_with_itself": 1, "bond_lengths_ang": {"N": [1.77, 1.94, 1.99, 2.17]}, "height_over_the_clean_face's_outermost_heavy_atom_ang": 3.8, "binding_energy_eV": {"r²SCAN": 30.17, "HSE06": 30.06, "PBEsol": 29.73}, "shifts": [{"from": "free Ta(NtBu)(NEt2)3's Ta bonded to 4 N", "eV": {"r²SCAN": 1.33, "HSE06": 1.34, "PBEsol": 1.28}, "initial-state_part_in_r²SCAN_eV": 1.97, "final-state_part_in_r²SCAN_eV": -0.64}], "in_r²SCAN": {"bader_charge_without_and_with_the_hole_e": [2.37, 2.13], "species'_gain_of_bader_electrons_with_the_hole": 0.06, "correction_for_the_hole's_images_already_included_eV": 2.73}}, {"line": "N 1s", "atom": "N2", "which_is": "N in C16H40N4Ta (which has no bond to the surface), bonded to H, 2 C and Ta", "atoms_like_it_with_itself": 1, "bond_lengths_ang": {"H": [1.07], "C": [1.49, 1.49], "Ta": [2.17]}, "hydrogen_bonds": ["donated to O, 1.55 Å from the H"], "height_over_the_clean_face's_outermost_heavy_atom_ang": 2.2, "binding_energy_eV": {"r²SCAN": 405.25, "HSE06": 405.39, "PBEsol": 405.31}, "shifts": [{"from": "the substrate's own line", "eV": {"r²SCAN": 2.43, "HSE06": 2.49, "PBEsol": 2.39}, "initial-state_part_in_r²SCAN_eV": 2.0, "final-state_part_in_r²SCAN_eV": 0.43}, {"from": "free Ta(NtBu)(NEt2)3's N bonded to 2 C and Ta", "eV": {"r²SCAN": 2.43, "HSE06": 2.53, "PBEsol": 2.32}, "initial-state_part_in_r²SCAN_eV": 2.85, "final-state_part_in_r²SCAN_eV": -0.42}], "in_r²SCAN": {"bader_charge_without_and_with_the_hole_e": [-1.27, -1.22], "species'_gain_of_bader_electrons_with_the_hole": 0.09, "correction_for_the_hole's_images_already_included_eV": 2.58}}, {"line": "C 1s", "atom": "C3", "which_is": "C in C16H40N4Ta (which has no bond to the surface), bonded to 2 H, N and C", "atoms_like_it_with_itself": 6, "bond_lengths_ang": {"H": [1.09, 1.1], "N": [1.46], "C": [1.53]}, "height_over_the_clean_face's_outermost_heavy_atom_ang": 4.1, "binding_energy_eV": {"r²SCAN": 291.64, "HSE06": 291.68, "PBEsol": 291.6}, "shifts": [{"from": "free Ta(NtBu)(NEt2)3's C bonded to 2 H, N and C (the mean of 6 such atoms, at 290.82 eV in r²SCAN, which lie from 290.63 to 291.03)", "eV": {"r²SCAN": 0.81, "HSE06": 0.82, "PBEsol": 0.76}, "initial-state_part_in_r²SCAN_eV": 1.41, "final-state_part_in_r²SCAN_eV": -0.6}], "in_r²SCAN": {"bader_charge_without_and_with_the_hole_e": [0.41, -0.71], "species'_gain_of_bader_electrons_with_the_hole": 0.05, "range_of_the_like_atoms'_initial-state_shifts_from_this_one_eV": [-0.06, 0.18], "correction_for_the_hole's_images_already_included_eV": 2.7}}, {"line": "N 1s", "atom": "N4", "which_is": "N in C16H40N4Ta (which has no bond to the surface), bonded to 2 C and Ta", "atoms_like_it_with_itself": 2, "bond_lengths_ang": {"C": [1.47, 1.47], "Ta": [1.99]}, "height_over_the_clean_face's_outermost_heavy_atom_ang": 4.1, "binding_energy_eV": {"r²SCAN": 403.95, "HSE06": 404.01, "PBEsol": 404.09}, "shifts": [{"from": "the substrate's own line", "eV": {"r²SCAN": 1.12, "HSE06": 1.11, "PBEsol": 1.17}, "initial-state_part_in_r²SCAN_eV": 1.0, "final-state_part_in_r²SCAN_eV": 0.12}, {"from": "free Ta(NtBu)(NEt2)3's N bonded to 2 C and Ta", "eV": {"HSE06": 1.16, "PBEsol": 1.1}, "initial-state_part_in_r²SCAN_eV": 1.86, "final-state_part_in_r²SCAN_eV": -0.73}], "in_r²SCAN": {"bader_charge_without_and_with_the_hole_e": [-1.27, -1.19], "species'_gain_of_bader_electrons_with_the_hole": 0.06, "range_of_the_like_atoms'_initial-state_shifts_from_this_one_eV": [0.0, 0.11], "correction_for_the_hole's_images_already_included_eV": 2.71}}, {"line": "N 1s", "atom": "N5", "which_is": "N in C16H40N4Ta (which has no bond to the surface), bonded to C and Ta", "atoms_like_it_with_itself": 1, "bond_lengths_ang": {"C": [1.44], "Ta": [1.77]}, "height_over_the_clean_face's_outermost_heavy_atom_ang": 5.3, "binding_energy_eV": {"r²SCAN": 402.84, "HSE06": 402.94, "PBEsol": 403.01}, "shifts": [{"from": "the substrate's own line", "eV": {"r²SCAN": 0.01, "HSE06": 0.03, "PBEsol": 0.09}, "initial-state_part_in_r²SCAN_eV": 0.22, "final-state_part_in_r²SCAN_eV": -0.21}, {"from": "free Ta(NtBu)(NEt2)3's N bonded to C and Ta", "eV": {"r²SCAN": 1.28, "HSE06": 1.32, "PBEsol": 1.22}, "initial-state_part_in_r²SCAN_eV": 1.89, "final-state_part_in_r²SCAN_eV": -0.61}], "in_r²SCAN": {"bader_charge_without_and_with_the_hole_e": [-1.27], "species'_gain_of_bader_electrons_with_the_hole": 0.06, "correction_for_the_hole's_images_already_included_eV": 2.75}}, {"line": "C 1s", "atom": "C6", "which_is": "C in C16H40N4Ta (which has no bond to the surface), bonded to N and 3 C", "atoms_like_it_with_itself": 1, "bond_lengths_ang": {"N": [1.44], "C": [1.53, 1.53, 1.53]}, "height_over_the_clean_face's_outermost_heavy_atom_ang": 6.5, "binding_energy_eV": {"r²SCAN": 291.96, "HSE06": 292.05, "PBEsol": 292.04}, "shifts": [{"from": "free Ta(NtBu)(NEt2)3's C bonded to N and 3 C", "eV": {"r²SCAN": 1.15, "HSE06": 1.17, "PBEsol": 1.1}, "initial-state_part_in_r²SCAN_eV": 1.69, "final-state_part_in_r²SCAN_eV": -0.54}], "in_r²SCAN": {"bader_charge_without_and_with_the_hole_e": [0.49, -0.66], "species'_gain_of_bader_electrons_with_the_hole": 0.05, "correction_for_the_hole's_images_already_included_eV": 2.88}}, {"line": "C 1s", "atom": "C7", "which_is": "C in C16H40N4Ta (which has no bond to the surface), bonded to 3 H and C", "atoms_like_it_with_itself": 9, "bond_lengths_ang": {"H": [1.09, 1.09, 1.09], "C": [1.53]}, "height_over_the_clean_face's_outermost_heavy_atom_ang": 7.1, "binding_energy_eV": {"r²SCAN": 290.81, "HSE06": 290.86, "PBEsol": 290.81}, "shifts": [{"from": "free Ta(NtBu)(NEt2)3's C bonded to 3 H and C (the mean of 3 such atoms, at 289.68 eV in r²SCAN)", "eV": {"HSE06": 1.15, "PBEsol": 1.08}, "initial-state_part_in_r²SCAN_eV": 1.62, "final-state_part_in_r²SCAN_eV": -0.49}], "in_r²SCAN": {"bader_charge_without_and_with_the_hole_e": [0.04, -1.08], "species'_gain_of_bader_electrons_with_the_hole": 0.05, "range_of_the_like_atoms'_initial-state_shifts_from_this_one_eV": [-0.22, 0.07], "correction_for_the_hole's_images_already_included_eV": 2.94}}, {"line": "O 1s", "atom": "O8", "which_is": "surface O bonded to Si", "atoms_like_it_with_itself": 1, "bond_lengths_ang": {"Si": [1.58]}, "hydrogen_bonds": ["accepted from N, 2.05 Å from the H", "accepted from N, 1.81 Å from the H", "accepted from N, 1.55 Å from the H"], "height_over_the_clean_face's_outermost_heavy_atom_ang": 0.0, "binding_energy_eV": {"r²SCAN": 535.06, "HSE06": 534.99, "PBEsol": 535.21}, "in_r²SCAN": {"bader_charge_without_and_with_the_hole_e": [-1.54, -0.88], "correction_for_the_hole's_images_already_included_eV": 2.35}}], "agreement_of_the_functionals": {"shifts_whose_sign_they_agree_on": 9, "shifts_whose_sign_they_disagree_on": 0, "other_shifts_within_0.1_eV_of_zero_in_one_or_more": 1, "their_mean_span": "0.09 eV, or 7% of the shifts' mean size"}, "clean_face's_top_atoms'_binding_energies_in_r²SCAN_eV": ["O bonded to H and Si, 0.0 Å deep: 537.84", "N bonded to H and 2 Si, 1.4 Å deep: 403.61", "N bonded to 3 Si, 1.2 Å deep: 402.98", "N bonded to 3 Si, 2.8 Å deep: 403.04"], "structure": {"about": "In Å, with z along the outward normal. The atoms with lines are numbered, and the rest of the species and the slab's nearest atoms follow.", "cell_ang": [[13.158, 0.0, 0.0], [-6.579, 11.395, 0.0], [0.0, 0.0, 27.0]], "atoms": ["Ta1 0.00 0.00 0.00", "N2 0.00 -1.45 -1.62", "C3 -2.77 1.53 0.26", "N4 1.80 0.80 0.22", "N5 -0.37 -0.91 1.47", "C6 -0.70 -1.62 2.68", "C7 -2.01 -1.07 3.25", "O8 -0.90 -0.52 -3.87", "H -0.46 -0.96 -2.45", "C 0.43 -1.44 3.70", "C -0.86 -3.11 2.35", "H 1.36 -1.87 3.32", "H 0.18 -1.94 4.64", "H 0.60 -0.38 3.90", "H -1.10 -3.68 3.25", "H 0.06 -3.51 1.93", "H -1.66 -3.25 1.63", "H -2.82 -1.20 2.53", "H -1.91 -0.01 3.47", "H -2.27 -1.59 4.17", "C 2.96 1.45 2.35", "C 2.73 0.39 1.28", "C 2.28 1.97 -0.54", "C 3.65 1.80 -1.17", "H 2.00 1.78 2.77", "H 3.47 2.33 1.95", "H 3.57 1.05 3.15", "H 2.32 -0.50 1.75", "H 3.69 0.10 0.84", "H 2.28 2.86 0.10", "H 1.56 2.18 -1.34", "H 4.45 1.76 -0.42", "H 3.87 2.65 -1.82", "H 3.71 0.89 -1.77", "C 2.21 -2.60 -1.20", "C 1.37 -1.74 -2.13", "C -0.81 -2.69 -1.43", "C -2.27 -2.35 -1.26", "H 3.23 -2.65 -1.60", "H 1.83 -3.61 -1.13", "H 2.27 -2.16 -0.20", "H 1.26 -2.23 -3.10", "H 1.86 -0.78 -2.29", "H -0.66 -3.32 -2.32", "H -0.43 -3.23 -0.57", "H -2.64 -1.79 -2.12", "H -2.86 -3.27 -1.18", "H -2.44 -1.76 -0.35", "C -3.93 1.36 -0.71", "N -1.48 1.22 -0.35", "C -1.13 2.00 -1.54", "C -0.93 3.48 -1.28", "H -4.88 1.52 -0.18", "H -3.94 0.36 -1.14", "H -3.89 2.09 -1.53", "H -2.89 0.86 1.11", "H -2.76 2.55 0.65", "H -0.20 1.57 -1.97", "H -1.87 1.84 -2.32", "H -0.50 3.96 -2.16", "H -1.89 3.97 -1.07", "H -0.26 3.64 -0.43", "Si -1.46 0.32 -5.09", "H -0.89 -2.24 -4.43", "H 0.96 -0.04 -4.60", "H 2.92 0.08 -4.08", "H 3.07 -2.50 -4.55", "O -2.89 3.31 -3.88", "O 3.70 -0.49 -3.87", "H 2.30 -4.29 -3.95", "H -0.06 4.57 -4.56", "O 1.40 -4.64 -3.80", "O 1.36 3.02 -3.85", "H 5.44 2.37 -3.97", "N -0.84 1.95 -5.02", "N -0.90 -2.90 -5.23", "N -1.06 -0.45 -6.62", "O 5.60 3.32 -3.85", "H -3.48 1.30 -4.55", "H 2.26 3.36 -4.00", "H -3.59 -3.67 -3.96", "N -3.18 0.56 -5.18", "O -2.85 -4.30 -3.85", "H -4.31 -0.43 -4.00", "H -1.16 6.17 -3.97", "N 1.54 0.57 -5.19"]}, "run_times": ["the ground state of a slab in VASP, in PBEsol and then r²SCAN and then HSE06, with its answer to a field (210 atoms): 1,811 s on 16 vCPUs (AMD EPYC).", "a core hole of a slab in VASP, in PBEsol and then r²SCAN and then HSE06, 8 runs (210 atoms): 923 to 1,734 s each on 16 vCPUs (AMD EPYC, Intel Xeon)."]}